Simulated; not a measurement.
{"formula": "CsBa2SnS4Cl", "space_group": "P2_1/c", "property": "the gap and the moments in a hybrid functional", "method": {"name": "a hybrid functional, starting from the crystal as relaxed in r²SCAN+rVV10", "program": "dft", "settings": {"hybrid": "PBE0"}, "run_in": "PBE0", "as_run": ["The DFT code calculated the crystal as relaxed in r²SCAN+rVV10, with no atom moved, in PBE0, which has 25% exact exchange at every range, with the rest of exchange and correlation from PBE."], "in_general": "Bands and any moments are made self-consistent in the hybrid from the ground state's magnetic order, with atoms held and without spin–orbit coupling. The less a crystal screens, the more exact exchange it needs. In our tests against 125 nonmagnetic solids' measured gaps, HSE06 was mostly nearer where PBE0 gave under 5 eV, which averaged 0.5 too wide. PBE0 was nearer above. Beyond 6.5 eV both fell short. The DFT code gives the levels and the moments, and our own scripts find the band edges among them."}, "notes": ["The DFT code calculated the crystal as relaxed in r²SCAN+rVV10, with no atom moved, in PBE0, which has 25% exact exchange at every range, with the rest of exchange and correlation from PBE."], "values": {"band_gap_by_PBE0_in_eV": 4.48}, "structure": {"cell": {"a": 9.986, "b": 8.824, "c": 12.534, "beta": 90.74}, "sites": [["Cs", "4e", 0.0214, 0.0844, 0.328], ["Ba", "4e", 0.2473, 0.6032, 0.4769], ["Ba", "4e", 0.4798, 0.0936, 0.3219], ["Sn", "4e", 0.2576, 0.1883, 0.5995], ["S", "4e", 0.06, 0.1746, 0.0582], ["S", "4e", 0.2809, 0.1279, 0.7852], ["S", "4e", 0.2828, 0.5387, 0.9991], ["S", "4e", 0.4466, 0.1585, 0.0619], ["Cl", "4e", 0.2832, 0.6713, 0.7262]], "relaxed_in": "r²SCAN+rVV10", "starting_structure": "a measured one from the Crystallography Open Database"}, "notes_on_the_results": {"notes": ["Band gap (PBE0): 4.48 eV, direct, at Γ. r²SCAN+rVV10's own gap is 3.14 eV, from Γ to a point near k = (0.01, 0.44, 0.07), and its least direct gap is 3.15 eV. Here k is in the reciprocal axes of the conventional cell."]}, "run_times": {"this_calculation": ["PBE0 single point with band energies (36 atoms, 4 k-points, bands at 7 k-points): 92 s on 32 vCPUs (AMD EPYC)."]}}